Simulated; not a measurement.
{"formula": "Fe(SeO3)F", "space_group": "P2_1/c", "property": "surface energy and band edges", "of": {"face": "(1 0 0)", "termination": "O, with Se at 0.96 Å beneath it as cut"}, "method": {"name": "r²SCAN+U (U = 2.5 eV on Fe) on a slab, with HSE06 for the band edges that are marked so", "program": "dft", "known_error": "Magnets with a gap are untested, and on ten faces of other crystals ionisation energies were on average 0.8 eV too low in r²SCAN and 0.4 eV off in HSE06, and up to 1.7 and 1.1 too low. No slab in those tests had a U."}, "notes": ["The slab was started in the crystal's magnetic order, and no other was tried at the face.", "The band edges are the crystal's own, and leave out the face's states in the gap.", "The moments are sizes, for each element's outermost atoms, however deep those lie. Each is within a sphere whose radius is about 0.4 of its atom's shortest bond, so a change in that bond at the face changes the value by that alone.", "The cut isn't flat, but goes round some atoms.", "The cut breaks 6.2 Fe–O (1.95 Å) bonds per nm², for the two new faces together.", "With a U, the d or f electrons at a face may have several states, and no other was sought.", "The slab is bare and stoichiometric. A learned potential (PET-OMat) chose its cut and starting positions, from which r²SCAN+U relaxed it, with its middle held. A reconstruction may have been missed.", "The remaining notes are on the crystal's structure and ground state.", "In our tests on oxides, the gap in r²SCAN with a U missed measured ones by 0.5 eV on average, and was about as often too wide as too narrow.", "r²SCAN+U can choose the wrong magnetic order, or give one to a crystal that really has none."], "values": {"surface_energy_J_per_m2": 0.7, "ionisation_energy_eV": 8.36, "electron_affinity_eV": 5.6, "ionisation_energy_hse06_eV": 9.1, "electron_affinity_hse06_eV": 5.35, "gap_at_face_eV": 2.14, "filled_surface_states_above_valence_top_eV": 0.62, "tensile_surface_stress_averaged_over_directions_N_per_m": 0.3, "outer_atoms_move_out_from_slab_middle_A": {"O": 0.23}, "moment_within_spheres_of_topmost_atoms_μB": {"Fe": 3.85}, "their_moment_within_spheres_in_the_crystal_μB": {"Fe": 4.0}}, "structure": {"cell": {"a": 5.009, "b": 5.191, "c": 12.386, "beta": 105.5}, "sites": [["Fe", "4e", 0.1179, 0.2456, 0.0727], ["Se", "4e", 0.3184, 0.1437, 0.335], ["O", "4e", 0.0897, 0.0774, 0.21], ["O", "4e", 0.1127, 0.0612, 0.4243], ["O", "4e", 0.4823, 0.1255, 0.6522], ["F", "4e", 0.2371, 0.5644, 0.5075]], "relaxed_in": "r²SCAN+U (U = 2.5 eV on Fe)", "starting_structure": "a measured one from the Crystallography Open Database", "slab": {"atoms": 144, "thickness_A": 29.0, "surface_cell": {"a": 5.19, "b": 12.39, "gamma": 90.0}}}, "ground_state": {"method": "r²SCAN+U", "program": "dft", "energy_above_hull_meV_per_atom": 0, "magnetic_order": "antiferromagnetic"}, "notes_on_the_results": {"notes": ["Another cut of this face gives 0.76 J/m²."]}, "run_times": {"this_property": ["The learned potential PET-OMat, first guess at the structure, which DFT may not use (48 atoms): 15 s on 4 vCPUs (AMD EPYC).", "The learned potential PET-OMat, screening and relaxations of candidate slabs, 4 runs: from 3.1 min (at most 96 atoms, 1 face) to 21 min (at most 200 atoms, 8 faces) on 16 vCPUs, summing to 39 min.", "r²SCAN+U relaxation in a fixed cell, 8 runs (spin-polarised, cell with vacuum): from 62 s (48 atoms, 8 k-points, 6 steps) to 6.2 min (144 atoms, 4 k-points, 8 steps) on 16 vCPUs (AMD EPYC), summing to 29 min.", "r²SCAN+U single point, 15 runs (spin-polarised): from 16 s (48 atoms, 20 k-points) to 3.3 min (144 atoms, 8 k-points, cell with vacuum) on 16 vCPUs (AMD EPYC), summing to 18 min.", "r²SCAN+U single point with band energies, 5 runs (spin-polarised): from 13 s (48 atoms, 12 k-points, bands at 1 k-point) to 8.2 min (144 atoms, 8 k-points, bands at 18 k-points, cell with vacuum) on 16 vCPUs (AMD EPYC), summing to 28 min.", "HSE06 single point with band energies (48 atoms, 12 k-points, bands at 3 k-points, spin-polarised): 74 s on 32 vCPUs (AMD EPYC).", "HSE06 single point, 4 runs (spin-polarised, cell with vacuum): from 3.0 min (96 atoms, 2 k-points) to 5.3 min (96 atoms, 3 k-points) on 16 vCPUs (AMD EPYC), summing to 16 min.", "Together these used 35 vCPU-hours.", "These runs were for 4 cuts of its faces together."]}}